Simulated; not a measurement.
{"formula": "SrHg2In2", "space_group": "I4/mmm", "property": "electron–phonon coupling and superconductivity", "method": {"name": "Harmonic phonons and their coupling to the electrons by linear response in PBEsol, with spin–orbit coupling, and then the isotropic Eliashberg equations, with an assumed μ* of 0.13, the conventional value (arXiv:cond-mat/9604124), which we take at the phonons' root mean square energy", "program": "dft", "known_error": "In our tests on 11 heavy superconductors it gave 0.4 to 3.4 times the measured transition temperatures, and typically 0.8 times."}, "notes": ["The mesh of phonons stands for a supercell 12 Å wide. The electrons' smearing of 0.4 eV, with which the phonons were calculated, can hide a weak charge-density wave. For the sums over the Fermi surface, the phonons and their coupling were interpolated onto a much denser mesh.", "Our own script gets the gap at 0 K, which is Δ and not 2Δ, from the isotropic transition by Mitrović's fit, the coherence length from that gap, and the penetration depth from λ and the plasma energy, as means over directions for a crystal without defects.", "It's in PBEsol since we don't run r²SCAN's linear response with spin–orbit coupling."], "caution": "Some of these results are doubtful; see the notes after them.", "structure": {"cell": {"a": 4.632, "c": 12.716}, "sites": [["Sr", "2a", 0, 0, 0], ["Hg", "4e", 0, 0, 0.3908], ["In", "4d", 0, 0.5, 0.25]], "relaxed_in": "r²SCAN", "starting_structure": "a calculated one from the Materials Project"}, "values": {"electron_phonon_coupling_lambda": 0.49, "lambda_by_the_element_that_moves": {"Sr": 0.07, "Hg": 0.25, "In": 0.17}, "three_lowest_branches_share_of_lambda_percent": 41, "most_strongly_coupled_share_of_the_zone_that_gives_half_of_lambda_percent": 41, "superconducting_temperature_K": 0.41, "superconducting_temperature_at_other_mu_star_K": {"0.10": 0.72, "0.16": 0.2}, "superconducting_temperature_anisotropic_K": 0.41, "superconducting_temperature_by_mcmillans_formula_K": 0.49, "superconducting_temperature_by_allen_and_dynes_formula_K": 0.5, "superconducting_gap_meV": 0.062, "london_penetration_depth_nm": 46, "coherence_length_nm": 2000, "sommerfeld_coefficient_with_phonon_enhancement_mJ_per_K2_per_mol_of_formula_units": 6.4, "states_of_both_spins_at_fermi_level_per_eV_per_atom": 0.37, "plasma_energy_eV": 5.3, "root_mean_square_fermi_speed_1e6_m_per_s": 0.87, "coupling_weighted_logarithmic_mean_phonon_energy_meV": 6.5, "coupling_weighted_root_mean_square_phonon_energy_meV": 8.8, "lambda_times_mean_square_phonon_energy_meV2": 38, "phonon_energy_below_which_half_of_lambda_lies_meV": 6.0, "highest_phonon_energy_meV": 19}, "ground_state": {"method": "r²SCAN", "program": "dft", "energy_above_hull_meV_per_atom": 0, "magnetic_order": "none"}, "notes_on_the_results": {"notes": ["The values aren't for the structure given, but for the one to which it relaxes again in PBEsol without spin–orbit coupling, where its volume is 3.0% smaller and its cell's proportions change by 3%.", "The anisotropic transition temperature is from equations that let the gap vary over the Fermi surface, and follow the density of states away from the Fermi level. At a quarter of that temperature, the middle 90% of the states at the Fermi level have gaps of 0.057 to 0.066 meV, a spread of 14% of their mean. With a transition under 1 K, that spread is unsure, and isn't among the values.", "With an eighth of the points on the mesh for the Fermi surface, λ comes out within 1%, and the transition within 0.1 K. The full mesh's density of states is within 3% of the converged one. The phonons' own mesh wasn't refined. The phonons were calculated directly at none of the wavevectors that would double the primitive cell, so an instability there could be missed."]}, "run_times": {"this_property": ["PBEsol single point, 2 runs (5 atoms): 5 s (75 k-points) and 7 s (800 k-points) on 4 vCPUs (AMD EPYC).", "PBEsol relaxation (5 atoms, 256 k-points, 6 steps): 13 s on 4 vCPUs (AMD EPYC).", "PBEsol+SOC DFPT electron–phonon coupling with its ground state, Boltzmann resistivity and Eliashberg equations (5 atoms, 243 k-points, 9-point q-mesh, 9,000-point fine k- and q-mesh): 57 min on 60 vCPUs (Intel Xeon).", "Together these used 57 vCPU-hours."]}}